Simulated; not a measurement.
{"formula": "PHF4", "space_group": "P2_1/c", "property": "spin–orbit splittings at the band edges", "method": {"name": "r²SCAN with spin–orbit coupling", "program": "dft", "known_error": "In our tests on 11 semiconductors with no atom heavier than tellurium, r²SCAN's split-off energies were typically 5% under the measured ones (in Carrier and Wei, arXiv:cond-mat/0403409), while its gaps are usually too narrow, and its spin splittings have had only one test against measurement (Sakano et al., arXiv:1205.3005)."}, "notes": ["The bands, and so the gap, were made self-consistent with spin–orbit coupling, with no atom moved.", "The crystal has an inversion, which with time reversal keeps every level twofold, so no band's spins are split.", "Coordinates of k are in the reciprocal axes of the conventional cell.", "The remaining notes are on the crystal's structure and ground state.", "In a crystal of molecules, the gap in r²SCAN+rVV10 was typically 35 to 45% narrower than by G₀W₀ in our tests."], "values": {"r²SCAN_gap_without_the_coupling_eV": 8.26, "r²SCAN_gap_with_the_coupling_eV": 8.26, "valence_top_at": "zone-boundary point k = (0.5, 0, 0)", "conduction_bottom_at": "near k = (0.35, 0, −0.06)", "valence_spin_splitting_meV": 0, "valence_spin_splitting_coefficient_α_eV_Å": 0, "conduction_spin_splitting_meV": 0, "conduction_spin_splitting_coefficient_α_eV_Å": 0}, "structure": {"cell": {"a": 4.447, "b": 7.814, "c": 9.224, "beta": 118.21}, "sites": [["P", "4e", 0.1872, 0.2138, 0.1779], ["H", "4e", 0.3373, 0.1082, 0.1104], ["F", "4e", 0.0557, 0.6399, 0.921], ["F", "4e", 0.1312, 0.5824, 0.383], ["F", "4e", 0.2457, 0.1972, 0.3565], ["F", "4e", 0.5113, 0.1584, 0.7405]], "relaxed_in": "r²SCAN+rVV10", "starting_structure": "a calculated one from the Materials Project"}, "ground_state": {"method": "r²SCAN+rVV10", "program": "dft", "energy_above_hull_meV_per_atom": 24, "magnetic_order": "none"}, "notes_on_the_results": {"notes": ["Without the coupling, neither edge is a threefold level that lies clear of the other bands, so no split-off energy is given."]}, "run_times": {"this_property": ["r²SCAN single point (24 atoms, 45 k-points): 11 s on 4 vCPUs (AMD EPYC).", "r²SCAN single point (24 atoms, 144 k-points): 8 s on 16 vCPUs (AMD EPYC).", "r²SCAN single point with band energies, 2 runs (24 atoms, 45 k-points): 7 s (bands at 17 k-points) and 9 s (bands at 90 k-points) on 16 vCPUs (AMD EPYC).", "r²SCAN+SOC single point with band energies (24 atoms, 45 k-points, with a search for the band edges over many further k-points): 11 s on 16 vCPUs (AMD EPYC).", "Together these used 10 vCPU-minutes."]}}